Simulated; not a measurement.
{"formula": "Pb5Bi2Po2S6", "space_group": "P-3m1", "property": "orbital make-up of the electronic states", "method": {"name": "r²SCAN+rVV10, with Löwdin's projections of the states", "program": "our DFT code", "known_error": "In our tests on 61 crystals, our DFT code and VASP agreed within 0.05 eV on a centre and 1 point on a share nine times in ten, but another choice of orbitals often changes a share by 10 to 60% of itself, and typically moves a centre by 0.1 eV, or by 0.3 for an early metal's d and 0.7 for a metal's p."}, "notes": ["Our DFT code projects the states on free atoms' orbitals, made orthogonal by Löwdin's method, and our own script averages over energy, so counts and shares are approximate.", "A shell's centre is the mean energy of the middle 80% of its filled states, over all its element's atoms, and its marks are the means around their 10% and 90% points. Its count includes its share of the bonds, so a formally empty shell has one too.", "Energies are from the valence-band top, and states are counted down to −17 eV. A shell may have gaps between its marks, so its centre is a mean and needn't be a level. Weight in a distant band can pull a mark far out, and the centre too.", "The shares of the highest filled and the lowest empty state are means over any states that are degenerate with them. Those within 0.3 eV can differ, since a flatter band nearby can outweigh that state.", "The rest of the states lies in shells that aren't named, such as most elements' outer s, or in no orbital, as between the atoms.", "These states are calculated without spin–orbit coupling, which would split Bi 6p, Pb 6p and Po 6p, and could mix or swap the make-up of the band edges.", "The remaining notes are on the crystal's structure and ground state.", "Nearly all the compounds of Po from which the hull is built are copies of like elements' compounds, so a missing competing phase is likelier than usual.", "Without spin–orbit coupling, the gap in r²SCAN+rVV10 of a compound of Pb, Bi or Po can be far wider than the real one, as it is in PbTe and Bi₂Te₃.", "With spin–orbit coupling a gap in r²SCAN+rVV10 is usually too narrow, so it needn't be nearer the real one than the gap without."], "structure": {"cell": {"a": 4.246, "c": 27.324}, "sites": [["Pb", "1a", 0, 0, 0], ["Pb", "2d", "1/3", "2/3", 0.1241], ["Pb", "2d", "1/3", "2/3", 0.7518], ["Bi", "2c", 0, 0, 0.3734], ["Po", "2d", "1/3", "2/3", 0.5575], ["S", "2c", 0, 0, 0.1861], ["S", "2d", "1/3", "2/3", 0.3097], ["S", "2d", "1/3", "2/3", 0.938]], "relaxed_in": "r²SCAN+rVV10", "starting_structure": "a guess, made by putting other elements into another crystal's structure, with its cell estimated from like compounds, by learned potentials and a fit to DFT's volumes"}, "values": {"filled_shells": {"Pb 6s": {"electrons_per_atom": 1.9, "centre_eV": -7.38, "lower_mark_eV": -9.7, "upper_mark_eV": -1.6}, "Pb 6p": {"electrons_per_atom": 1.5, "centre_eV": null, "lower_mark_eV": null, "upper_mark_eV": -1.7}, "Bi 6s": {"electrons_per_atom": 2.0, "centre_eV": -10.57, "lower_mark_eV": -13.6, "upper_mark_eV": -4.6}, "Bi 6p": {"electrons_per_atom": 2.5, "centre_eV": null, "lower_mark_eV": null, "upper_mark_eV": -1.2}, "Po 6p": {"electrons_per_atom": 4.2, "centre_eV": -2.19, "lower_mark_eV": -5.0, "upper_mark_eV": -0.7}, "S 3p": {"electrons_per_atom": 4.7, "centre_eV": -2.67, "lower_mark_eV": -5.6, "upper_mark_eV": -1.0}}, "shares_within_0.3_eV_of_the_valence_band_top_percent": {"S 3p": 48, "Po 6p": 18, "Pb 6s": 17, "Bi 6p": 6, "Pb 6p": 5, "Bi 6s": 3, "the rest": 3}, "shares_within_0.3_eV_of_the_conduction_band_bottom_percent": {"Pb 6p": 45, "Bi 6p": 20, "Po 6p": 7, "S 3p": 5, "Pb 6s": 1, "Bi 6s": 1, "the rest": 20}, "shares_of_the_highest_filled_state_percent": {"S 3p": 48, "Po 6p": 21, "Pb 6s": 18, "Bi 6s": 5, "Bi 6p": 5, "the rest": 3}, "shares_of_the_lowest_empty_state_percent": {"Pb 6p": 49, "Bi 6p": 22, "Po 6p": 4, "Bi 6s": 1, "the rest": 24}}, "ground_state": {"method": "r²SCAN+rVV10", "program": "our DFT code", "energy_above_hull_meV_per_atom": 2, "magnetic_order": "none"}, "notes_on_the_results": {"notes": ["Part of Pb 6p lies far down, among the s bands, which pull its lower mark down to −12.8 eV, and can pull its centre too, which comes out at −4.50 eV, so neither is given as a value.", "Part of Bi 6p lies far down, among the s bands, which pull its lower mark down to −9.5 eV, and can pull its centre too, which comes out at −3.47 eV, so neither is given as a value.", "The remaining notes are on the crystal's structure and ground state.", "Spin–orbit coupling takes the ground state's density of states at the Fermi level from 0.00 to 0.02 per eV per atom."]}, "run_times": {"this_property": ["Our DFT code, r²SCAN+rVV10 single point with density of states (15 atoms, 192 k-points, 675-point k-mesh for the density of states): 54 s on 16 vCPUs (Intel Xeon)."]}}